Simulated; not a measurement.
{"series": "The resistance that guests add to the Σ13 (510)[001] symmetric tilt boundary of Al (fcc)", "what_changes": "the guest", "about": "These values are gathered from the members' own records, and the series may have further members that aren't given here. A pair of members is compared in the methods that have both. The methods disagree on it if two put it in opposite orders, each by more than any stated margin, and it's otherwise too close to tell if one is within that margin. Signs are counted likewise. A percentage is null where the mean size is within the margin. Agreement between methods doesn't show that they're right.", "quantities": [{"quantity": "the added specific resistance at 0.82 guests per nm², in fΩ m²", "methods_and_checks": ["Landauer transmission from plane-wave DFT, in r²SCAN, PBEsol and LAK (the meta-GGA of Lebeda, Aschebrock and Kümmel), across one flat, ordered boundary that r²SCAN relaxed from potentials' proposals. The resistance leaves out the perfect crystals' ballistic one. We found no usable measurement of what a known amount of an impurity adds to a boundary's resistance. On elemental metals' clean boundaries this method missed its lab check, as in earlier studies, since real polycrystals resisted up to several times as much. The guests are an ordered array, relaxed from the lowest site that a dilute search found."], "members": [{"member": "Mg", "note": "The clean boundary has 0.298 fΩ m² in r²SCAN. In r²SCAN and PBEsol and LAK this cell or the clean one lacks the second, refined self-consistent run, so their difference is less sure.", "r²SCAN": 0.007, "PBEsol": 0.007, "LAK": 0.007}, {"member": "Si", "note": "The clean boundary has 0.298 fΩ m² in r²SCAN. In r²SCAN and PBEsol and LAK this cell or the clean one lacks the second, refined self-consistent run, so their difference is less sure.", "r²SCAN": -0.005, "PBEsol": -0.008, "LAK": -0.005}, {"member": "Ti", "note": "The clean boundary has 0.298 fΩ m² in r²SCAN. In r²SCAN and PBEsol and LAK this cell or the clean one lacks the second, refined self-consistent run, so their difference is less sure.", "r²SCAN": 0.081, "PBEsol": 0.082, "LAK": 0.079}], "agreement": {"margin": 0.0089, "all methods": {"on_each_member's_sign": {"agree": 1, "disagree": 0, "too_close_to_tell": 2}, "on_each_pair's_order": {"agree": 3, "disagree": 0}}, "PBEsol against r²SCAN": {"on_each_member's_sign": {"agree": 1, "disagree": 0, "too_close_to_tell": 2}, "on_each_pair's_order": {"agree": 3, "disagree": 0}, "mean_difference": -0.000667, "mean_absolute_difference_as_percent_of_the_mean_size": 4.3, "mean_absolute_difference_in_changes_between_members_as_percent_of_their_mean_size": 4.7}, "LAK against r²SCAN": {"on_each_member's_sign": {"agree": 1, "disagree": 0, "too_close_to_tell": 2}, "on_each_pair's_order": {"agree": 3, "disagree": 0}, "mean_difference": -0.000667, "mean_absolute_difference_as_percent_of_the_mean_size": 2.2, "mean_absolute_difference_in_changes_between_members_as_percent_of_their_mean_size": 2.3}}}, {"quantity": "the added specific resistance at 2.46 guests per nm², in fΩ m²", "methods_and_checks": ["Landauer transmission from plane-wave DFT, in r²SCAN, PBEsol and LAK (the meta-GGA of Lebeda, Aschebrock and Kümmel), across one flat, ordered boundary that r²SCAN relaxed from potentials' proposals. The resistance leaves out the perfect crystals' ballistic one. We found no usable measurement of what a known amount of an impurity adds to a boundary's resistance. On elemental metals' clean boundaries this method missed its lab check, as in earlier studies, since real polycrystals resisted up to several times as much. The guests are an ordered array, relaxed from the lowest site that a dilute search found."], "members": [{"member": "Mg", "note": "The clean boundary has 0.298 fΩ m² in r²SCAN. In r²SCAN and PBEsol and LAK this cell or the clean one lacks the second, refined self-consistent run, so their difference is less sure.", "r²SCAN": 0.024, "PBEsol": 0.026, "LAK": 0.025}, {"member": "Si", "note": "The clean boundary has 0.298 fΩ m² in r²SCAN. In r²SCAN and PBEsol and LAK this cell or the clean one lacks the second, refined self-consistent run, so their difference is less sure.", "r²SCAN": -0.016, "PBEsol": -0.019, "LAK": -0.016}, {"member": "Ti", "note": "The clean boundary has 0.298 fΩ m² in r²SCAN. In r²SCAN and PBEsol and LAK this cell or the clean one lacks the second, refined self-consistent run, so their difference is less sure.", "r²SCAN": 0.226, "PBEsol": 0.231, "LAK": 0.221}], "agreement": {"margin": 0.0089, "all methods": {"on_each_member's_sign": {"agree": 3, "disagree": 0}, "on_each_pair's_order": {"agree": 3, "disagree": 0}}, "PBEsol against r²SCAN": {"on_each_member's_sign": {"agree": 3, "disagree": 0}, "on_each_pair's_order": {"agree": 3, "disagree": 0}, "mean_difference": 0.00133, "mean_absolute_difference_as_percent_of_the_mean_size": 3.8, "mean_absolute_difference_in_changes_between_members_as_percent_of_their_mean_size": 3.3}, "LAK against r²SCAN": {"on_each_member's_sign": {"agree": 3, "disagree": 0}, "on_each_pair's_order": {"agree": 3, "disagree": 0}, "mean_difference": -0.00133, "mean_absolute_difference_as_percent_of_the_mean_size": 2.3, "mean_absolute_difference_in_changes_between_members_as_percent_of_their_mean_size": 2.5}}}]}